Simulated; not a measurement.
{"formula": "Sc6TeO12", "space_group": "R-3", "property": "point defect", "of": {"defect": "Te on Sc's site"}, "method": {"name": "r²SCAN supercell at one k-point, searched from several starting structures in PBEsol, relaxed in VASP, given its energies by single points in our DFT code, corrected for its size, and set against HSE06's band edges", "program": "VASP 6.6.1 for the supercells' structures, with our DFT code for their energies, our DFT code for the band edges and the permittivity, and pydefect 0.10.1 for the correction", "known_error": "This sort of defect wasn't checked systematically, but donors' levels deeper than 0.1 eV were 0.4 eV from measured ones on average, and anion vacancies' 0.6 eV; formation energies were 0.5 eV off for Schottky and Frenkel pairs, nearly all in halides, and a like calculation of neutral oxygen vacancies was 0.8 eV off. All those tests but the oxygen vacancies' had VASP's energies for the supercells, and not our DFT code's. The cells weren't relaxed again in our DFT code, which would usually change the energies only slightly. A capture's relaxation and emission peak are more sensitive to that."}, "notes": ["Charges from +3 to +1 were calculated, in a supercell of 114 atoms whose images lie 11.1 Å apart. There, at one mean-value k-point, away from Γ, VASP relaxed eleven defect structures with PBEsol, and then, with r²SCAN, the best at each charge that the defect held. A relaxation stops, often at its first step in the second functional, once it is predicted to gain under 4 meV more in the first or 8 meV in the second, and that gain is counted. One that runs out of steps may have up to 50 meV left. The size correction (after Kumagai and Oba) uses a static permittivity of 17.1 to 18.2 by axis.", "The remaining notes are on the crystal's structure and ground state.", "The gap in r²SCAN is typically 20 to 30% too narrow, by our tests."], "caution": "Some of these results are doubtful; see the notes after them.", "values": {"host_band_gap_eV": 5.4, "stable_charges": [3, 1], "further_charges_may_be_stable": true, "transition_levels": [{"charges": "+3/+1", "above_valence_band_eV": 2.12, "below_conduction_band_eV": 3.28}], "formation_energy_with_fermi_level_at_valence_band_top_eV": {"+3": -6.05, "+2": -3.75, "+1": -1.81}, "formation_energy_with_fermi_level_in_mid_gap_eV": 0.89, "growth_for_these_energies": {"favours_the_defect": "most", "chemical_potentials_from_elements_at_0_K_eV": {"Te": 0.0, "Sc": -7.27}, "in_equilibrium_with": ["elemental Te", "solid Sc₂Te₅O₁₃ from the Materials Project"]}, "opposite_growth": {"chemical_potentials_from_elements_at_0_K_eV": {"Te": -2.11, "Sc": -7.99}, "in_equilibrium_with": ["O₂ gas at 1000 K and 1 bar", "solid Sc₂O₃ from the Materials Project"], "adds_to_formation_energy_eV": 1.39}, "capture_of_a_carrier": {"charge_before": 3, "captures": "electron", "zero_phonon_line_eV": 3.1, "relaxation_energy_eV": 1.34, "mean_phonon_energy_meV": 70, "huang_rhys_factor": null, "classical_barrier_to_nonradiative_capture_eV": null, "emission_peak_if_radiative_eV": 1.76, "emission_width_at_300_K_eV": 0.77}}, "structure": {"cell": {"a": 9.253, "c": 8.734}, "sites": [["Sc", "18f", 0.0342, 0.2491, 0.64], ["Te", "3a", 0, 0, 0], ["O", "18f", 0.0252, 0.2182, 0.3959], ["O", "18f", 0.0286, 0.1881, 0.8821]], "relaxed_in": "r²SCAN", "starting_structure": "a calculated one from the Materials Cloud three-dimensional crystals database, as copied in the data set Massive Atomic Diversity"}, "ground_state": {"method": "r²SCAN", "program": "our DFT code", "energy_above_hull_meV_per_atom": 0, "magnetic_order": "none"}, "notes_on_the_results": {"notes": ["Aligned by the mean electrostatic potential, HSE06's valence-band top lies 0.71 eV below r²SCAN's, and its conduction-band bottom 0.44 eV above r²SCAN's, whose gap is 4.26 eV with the supercell's settings. These values leave out spin–orbit coupling, which hardly changes the ground state's gap. Unless it is said below, a deep level stays put while those edges move, so its depth changes by that edge's shift.", "The formation energies and levels are from single points in our DFT code with r²SCAN, at the same k-point, on the structures that VASP relaxed: the perfect cell's and the defect's at charges of +3, +2 and +1. The elements' energies are our DFT code's too, as the chemical potentials are. The structures, the spins, the orbitals that decide which states count, the band masses and the relaxation that follows a capture are VASP's. So are r²SCAN's own gap and band edges above, and the energy by which the perfect crystal traps a carrier, which therefore compares only roughly with the energies here.", "The level (+3/+1) takes more than one electron at once (negative U), and there the charge +2 lies 0.18 eV higher. It isn't known whether the defect can turn negative.", "At a charge of +3, it has 6 O at 1.88 to 2.04 Å, where Sc had 6 O at 2.04 to 2.22 Å. At a charge of +1, it has 5 O at 1.97 to 2.22 Å, where Sc had 6 O at 2.04 to 2.22 Å (of which 1 O is now 2.51 Å away).", "At a charge of +3 the defect can capture an electron from the conduction-band bottom, which frees 3.10 eV. The atoms then move, by 2.4 amu^½ Å in mass-weighted distance, and give 1.34 eV to phonons, so the emission peaks at 1.76 eV. Of that relaxation, 0.26 eV is the correction for the cell's size, mostly for the ions' polarisation beyond it. The motion and its forces are only those within the cell. By the forces that set off that motion, the phonons' mean energy is 70 meV. That makes the band 0.72 eV wide at half its height in the cold, and 0.77 eV at 300 K. The classical barrier to capture and the Huang–Rhys factor are too sensitive to the small forces that were left on the initial structure to be given. Any error in HSE06's gap passes into these energies. This capture is at the level (+3/+2), 2.30 eV above the valence-band top and 3.10 eV below the conduction-band bottom. That isn't among the levels above, since the state at a charge of +2 misses being stable by 0.18 eV where it comes nearest. In that state, with one unpaired electron and 70% of the atoms' spin on one Te and three O, it has 6 O at 1.95 to 2.29 Å, where Sc had 6 O at 2.04 to 2.22 Å. Stiff modes rule the phonons' mean energy, so a Huang–Rhys factor made from it would be a lower bound. The electron is taken from its band's edge, though by this method it first traps itself in this crystal, by 1.17 eV, which would lower the zero-phonon line by as much. In our tests in GaN, this method's emission peaks were 0.15 to 0.9 eV too low.", "These further numbers aren't settled. With a calculated band mass of 1.8 free-electron masses, a hydrogen-like model would bind the electron at a charge of 0 by roughly 0.077 eV.", "No charge more negative than +1 was calculated. The defect may rearrange again to take more carriers, so which of those are stable isn't known.", "These numbers aren't settled, and are only for information. With the Fermi level at the valence-band top, the formation energy came out at 3.52 eV or less at a charge of 0. A bound isn't a run's energy, but that of the next charge with a weakly bound carrier added.", "O₂ is taken as no richer than at 1000 K and 1 bar, and all else is at 0 K. With the Fermi level less than 2.02 eV above the valence-band top its energy is below zero, so it would form until it had pushed the Fermi level back.", "Only the nearest neighbours are listed, so longer bonds may be left out. HSE06 often makes so wide a gap too narrow, by a few tenths of an eV or, in the widest, by over 2 eV, so levels may lie further from one edge or both than is given, and one just inside the true gap may be missed. The edges' error also passes into the formation energies of charged states, and of those with a shallow or localised carrier."]}, "run_times": {"this_property": ["Our DFT code, HSE06 single point with band energies (19 atoms, 3×3×3 k-mesh, bands at 5 k-points): 76 s on 16 vCPUs (AMD EPYC).", "Our DFT code, r²SCAN single point with band energies (19 atoms, 100 k-points, bands at 4 k-points): 11 s on 4 vCPUs (AMD EPYC).", "Our DFT code, r²SCAN DFPT Γ-point phonons, permittivity and Born charges with their ground state (19 atoms, 54 k-points, further k-points of its own for the field's response): 33 s on 16 vCPUs (AMD EPYC).", "pydefect, finite-size charge corrections, 16 runs: 2 to 3 s each on 4 vCPUs, summing to 35 s.", "Our DFT code, r²SCAN single point, 4 runs (114 atoms, 1 k-point): from 60 s to 79 s (spin-polarised, charged cell) on 4 vCPUs (Intel Xeon), summing to 4.4 min.", "Its runs, timed or not, include those on the perfect crystal, and any on an element, but not those behind its hull of competing phases."]}}